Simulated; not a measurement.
{"film": "amorphous In–Ga–Zn oxide (In:Ga:Zn = 1:2:1)", "defect": "one added H", "method": "Plane-wave PAW DFT in VASP 6.6.1, with the potentials In_d, Ga_d_GW, Zn, O and H, at 450 eV, in a periodic amorphous cell of about 72 metal atoms, made self-consistent at the one k-point (¼, ¼, ¼). Each run begins with a rough one in PBEsol, which in a charged cell gives a BRMIX warning, as it starts from neutral atoms. Every run is a single point at a structure that r²SCAN relaxed in our DFT code, in a cell that a learned potential had quenched. A defect's structure is a minimum from a search about one site. It needn't be the lowest there, nor its charge the stable one. The cell has one defect for about 100 O, and a uniform background cancels any charge. Its O are matched to the perfect film's by the least movement, which also names any vacant site, and a distance from the defect is from the nearest of that site and its H. r²SCAN and LAK are meta-GGAs, and HSE06 is a screened hybrid. A shift is a core electron's binding energy, as XPS sees it, less its element's mean in the perfect cell. An initial-state shift has no hole, and is that of the depth of r²SCAN's 1s level, for the metals too. A shift with the hole comes from the cost in total energy of taking an electron from one atom's O 1s, In 3d, Ga 2p or Zn 2p shell and out of the cell, while the valence electrons relax, without spin, and the atoms and the other core electrons are held. That cost less the 1s level's depth is set against its mean over eight O, or two atoms of that metal, drawn at random from the perfect cell, and the difference is added to the initial-state shift. A defect's cell is aligned with the perfect one on the levels of the half of the atoms that lie furthest from the defect. The atoms described are any hydroxyl's O, the nearest metal to any H on metal and, where electrons are trapped, the nearby metal or pair of metals whose spheres gain most s electrons in r²SCAN. Beside an H, those must also match the metals that hold the electrons in our DFT code. If that leaves no O or no metal, the most changed one is added, which is that within 4 Å whose 1s level the defect moves most, up or down. In, Ga and Zn count as bonded to O within 2.65, 2.35 and 2.5 Å, and to H within 2.45, 2.2 and 2.25, and H to O within 1.3.", "film's_making": "The film is modelled by 8 cubic, periodic and stoichiometric cells of 171 atoms, with no surface and no hydrogen of their own. A learned potential cooled each from a melt, at 10 K/ps from 1,900 to 700 K, at no pressure. r²SCAN relaxed the cells to zero pressure, though a cube keeps a shear stress of about 1 GPa, and aged them: it put a vacancy (neutral, and +2) or a proton at each O, or a hydride beside each metal atom, relaxed, undid that and relaxed again, and kept any form that was over 0.04 eV lower with no O–O or metal–metal bond. A wider search can still find lower ones. A sputtered or ALD film isn't made so, and its structure may differ.", "known_errors": "An initial-state shift can have the wrong sign beside a defect: in our first 450 or so defects, r²SCAN's hole added 0.4 to 1.0 eV at a hydroxyl, and took 0.3 to 1.0 eV from a metal with trapped electrons, 0.2 ± 0.1 from a hydride's metal and 0.1 ± 0.2 from an O beside a vacancy. Beside a charged defect that was alone, with no free carriers, the shifts would be roughly 0.2 eV higher for each positive charge and lower for each negative one, which can be 100% of them, and that isn't added. The few drawn atoms leave the zero of the shifts with a hole unsure by about 0.04 eV, or 8% of a shift of 0.5 eV. In five defects' cells, a cutoff of 600 eV or four k-points moved r²SCAN's shifts by at most 0.01 eV, or 2% of their mean size. Between gases, such shifts were within about 5% of those of PySCF with all electrons, though each metal had only two or three gases. No larger cell was tried, and no second code has repeated a film.", "lab_check": "Against hydroxyls' measured O 1s shifts in eight crystalline hydroxides and oxyhydroxides, r²SCAN's were 14% (0.16 eV) off on average, mostly too small, which passes our bar of 25%. LAK's and HSE06's were 12% off. In amorphous InGaZnO₄, ZnGa₂O₄ and ZnAl₂O₄, seven separations of O 1s from a metal's line, less the same in that metal's own oxide, were 92% (0.23 eV) off in r²SCAN, which misses that bar, though the sources themselves scatter by 0.1 to 0.3 eV. The shifts of metal–metal bonds in GaSe and InSe had the right sign and were 33% too small, but are too few for a test. No shift at a vacancy or a hydride was checked.", "series": "XPS shifts: added H atoms in amorphous In–Ga–Zn oxide (In:Ga:Zn = 1:2:1)", "cell": {"name": "cell 3, site 150", "atoms_with_no_defect": "In18 Ga36 Zn18 O99", "side_Å": 12.83, "film's_density_g/cm³": 5.66}, "charge": "+1", "hydrogen_is": "a hydroxyl", "atoms_within_4_Å_of_the_defect_or_described_below,_by_their_numbers_in_this_cell,_xyz_in_Å": "H 171: 0.00 0.00 0.00; O 120: -0.13 0.82 0.50; O 150: 1.28 -1.49 0.72; Zn 70: -1.89 0.47 1.45; O 159: -1.55 -1.45 1.44; In 17: 1.83 0.18 1.81; In 3: 0.85 2.43 -0.52; O 136: -0.29 -1.54 -2.17; O 104: -0.03 1.56 -2.35; Ga 53: -0.06 -2.55 1.45; O 151: 2.61 1.34 0.17; Ga 19: 0.66 -0.07 -2.97; Ga 50: -2.12 -1.23 -2.32; O 98: 0.52 0.93 3.22; O 158: -3.15 -1.06 -0.79; O 74: -2.82 2.02 0.78; O 147: 2.45 0.07 -2.69; Zn 71: 2.64 -2.64 -0.08; Zn 66: 3.73 0.30 -0.99; O 133: -0.75 3.79 -0.20; O 153: -0.02 -3.91 0.14; Ga 37: -2.92 -2.52 0.82", "atoms": [{"line": "O 1s of atom 120", "is": "a hydroxyl's O", "neighbours_(and_how_many_O_each_metal_has)": "Zn at 2.03 Å (4 O), In at 2.14 Å (6 O), In at 2.44 Å (6 O); H at 0.973 Å", "from_the_defect_Å": 0.97, "in_the_perfect_film": "Ga at 1.82 Å (4 O), Zn at 2.01 Å (5 O), In at 2.10 Å (6 O)", "moved_from_there_Å": 0.61, "initial-state_shift_in_r²SCAN_eV": 0.34, "of_which_the_change_from_the_perfect_film_eV": 0.9, "shift_with_the_hole_eV": {"r²SCAN": 1.01, "LAK": 1.13, "HSE06": 1.0}}, {"line": "In 3d of atom 3", "is": "the most changed metal within 4 Å", "neighbours": "O at 2.13, 2.14, 2.18, 2.21, 2.21 and 2.46 Å; nearest metal Zn at 3.22 Å", "from_the_defect_Å": 2.63, "in_the_perfect_film": "O at 2.10, 2.11, 2.16, 2.23, 2.31 and 2.42 Å; nearest metal Zn at 3.16 Å", "moved_from_there_Å": 0.11, "initial-state_shift_in_r²SCAN_eV": 0.31, "of_which_the_change_from_the_perfect_film_eV": 0.41, "shift_with_the_hole_eV": {"r²SCAN": 0.33, "LAK": 0.36, "HSE06": 0.32}}], "other_atoms_within_4_Å": {"columns": "the atom (and its neighbours), its distance from the defect in Å, its initial-state shift in r²SCAN, and the change in that from the perfect film, in eV", "rows": ["O 150 (InGaZn, was InGa2Zn) 2.09 -0.48 -0.82", "Zn 70 (4 O, was 5 O) 2.43 0.20 0.32", "O 159 (Ga2Zn) 2.57 0.07 -0.01", "In 17 (6 O, was 5 O) 2.58 -0.02 -0.32", "O 136 (InGa2) 2.68 0.43 0.10", "O 104 (InGa2) 2.82 0.09 1.18", "Ga 53 (4 O, was 5 O) 2.94 -0.27 -0.19", "O 151 (In2Zn2) 2.94 0.25 0.22", "Ga 19 (4 O) 3.05 0.12 0.32", "Ga 50 (4 O) 3.37 0.29 0.11", "O 98 (InGaZn, was InGaZn2) 3.39 -0.39 -0.40", "O 158 (Ga3) 3.41 0.64 -0.04", "O 74 (GaZn2) 3.55 -0.06 0.19", "O 147 (InGaZn2, was GaZn2) 3.64 -0.10 0.26", "Zn 71 (4 O) 3.73 -0.50 -0.08", "Zn 66 (4 O) 3.87 -0.09 0.34", "O 133 (InGa2) 3.87 0.22 0.25", "O 153 (InGa2) 3.91 -0.05 0.08", "Ga 37 (5 O) 3.95 0.14 -0.07"]}, "initial-state_shifts_in_r²SCAN_of_the_cell's_98_O_other_than_a_hydroxyl's": {"mean_change_from_the_perfect_film_of_the_11_within_4_Å_eV": 0.09, "greatest_eV": {"here": 1.12, "at_the_same_sites_in_the_perfect_film": 0.86}, "number_over_+0.8_eV": {"here": 2, "at_the_same_sites_in_the_perfect_film": 1}}, "rough_addition_to_the_shifts_beside_the_defect_if_it_were_alone,_with_no_background_or_free_carriers,_as_a_point_charge_in_the_film's_calculated_static_permittivity_eV": 0.21, "mean_seconds_for_one_hole_on_16_vCPUs,_with_the_last_two_starting_from_r²SCAN's_orbitals": {"the start in PBEsol": 289, "r²SCAN": 510, "LAK": 580, "HSE06": 3038}, "run_times": ["r²SCAN ground state, with core levels and field gradients, in VASP, 2 runs (171 to 172 atoms): 777 to 829 s each on 16 vCPUs (Intel Xeon).", "single points with a core hole in r²SCAN, then LAK, then HSE06, in VASP, 2 runs (172 atoms): 3,929 to 4,911 s each on 16 vCPUs (AMD EPYC).", "LAK ground state, with core levels and field gradients, in VASP (172 atoms): 1,128 s on 16 vCPUs (AMD EPYC).", "HSE06 ground state, with core levels and field gradients, in VASP (172 atoms): 3,975 s on 16 vCPUs (AMD EPYC)."]}